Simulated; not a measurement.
{"formula": "Sr2MgBiSb", "space_group": "Cmc2_1", "property": "point defect", "of": {"defect": "Sb vacancy"}, "method": {"name": "r²SCAN+rVV10 supercell at one k-point, searched from several starting structures in PBEsol, corrected for its size, and set against HSE06's band edges", "program": "VASP 6.6.1, with our DFT code for the band edges and the permittivity, and pydefect 0.10.1 for the correction", "known_error": "Seven anion vacancies' levels were 0.6 eV from measured ones on average; formation energies were 0.5 eV off for Schottky and Frenkel pairs, nearly all in halides, and a like calculation of neutral oxygen vacancies was 0.8 eV off."}, "notes": ["Charges from +3 to −1 were calculated, in a supercell of 50 atoms whose images lie 12.2 Å apart. There, at one mean-value k-point, away from Γ, VASP relaxed eleven defect structures with PBEsol, and then, with r²SCAN+rVV10, the best at each charge that the defect held. A relaxation stops, often at its first step in the second functional, once it is predicted to gain under 4 meV more in the first or 8 meV in the second, and that gain is counted. One that runs out of steps may have up to 50 meV left. The size correction (after Kumagai and Oba) uses a static permittivity of 14.9 to 15.8 by axis.", "The remaining notes are on the crystal's structure and ground state.", "Without spin–orbit coupling, the gap in r²SCAN+rVV10 of a compound of Pb, Bi or Po can be far wider than the real one, as it is in PbTe and Bi₂Te₃.", "With spin–orbit coupling a gap in r²SCAN+rVV10 is usually too narrow, so it needn't be nearer the real one than the gap without."], "structure": {"cell": {"a": 4.822, "b": 18.128, "c": 7.845}, "sites": [["Sr", "4a", 0, 0.0262, 0], ["Sr", "4a", 0, 0.1993, 0.3149], ["Mg", "4a", 0, 0.4051, 0.1557], ["Bi", "4a", 0, 0.173, 0.7501], ["Sb", "4a", 0, 0.4371, 0.7875]], "relaxed_in": "r²SCAN+rVV10", "starting_structure": "a calculated one from the Open Quantum Materials Database"}, "values": {"host_band_gap_eV": 1.18, "stable_charges": [2, 1, 0], "transition_levels": [{"charges": "+2/+1", "above_valence_band_eV": 0.32, "below_conduction_band_eV": 0.86}, {"charges": "+1/0", "above_valence_band_eV": 1.08, "below_conduction_band_eV": 0.1}], "formation_energy_with_fermi_level_at_valence_band_top_eV": {"+3": 0.8, "+2": 0.54, "+1": 0.86, "0": 1.94, "-1": 3.41}, "formation_energy_with_fermi_level_in_mid_gap_eV": 1.45, "growth_for_these_energies": {"favours_the_defect": "most", "chemical_potentials_from_elements_at_0_K_eV": {"Sb": -2.06}, "in_equilibrium_with": ["elemental Mg", "solid Sr₂MgSb₂ from OQMD", "solid Sr₅Bi₃ from the Materials Project"]}, "opposite_growth": {"chemical_potentials_from_elements_at_0_K_eV": {"Sb": -0.75}, "in_equilibrium_with": ["solid Sr₂MgSb₂ from OQMD", "solid Sr₁₁Bi₁₀ from the Materials Project", "solid SrMg₂Sb₂ from the Materials Project"], "adds_to_formation_energy_eV": 1.3}, "unpaired_electrons": {"+2": 1, "+1": 0, "0": 1}, "capture_of_a_carrier": {"charge_before": 2, "captures": "electron", "zero_phonon_line_eV": 0.86, "relaxation_energy_eV": 0.26, "mean_phonon_energy_meV": 16, "huang_rhys_factor": 16.3, "classical_barrier_to_nonradiative_capture_eV": 0.34, "emission_peak_if_radiative_eV": 0.6, "emission_width_at_300_K_eV": 0.28}}, "ground_state": {"method": "r²SCAN+rVV10", "program": "our DFT code", "energy_above_hull_meV_per_atom": 0, "magnetic_order": "none"}, "notes_on_the_results": {"notes": ["Aligned by the mean electrostatic potential, HSE06's valence-band top lies 0.15 eV below r²SCAN+rVV10's, and its conduction-band bottom 0.04 eV above r²SCAN+rVV10's, whose gap is 0.98 eV with the supercell's settings. These values leave out spin–orbit coupling, which narrows the ground state's gap by 0.34 eV. Unless it is said below, a deep level stays put while those edges move, so its depth changes by that edge's shift.", "No negative state was found to be stable in the gap (though the crossing (0/−1) lies only 0.29 eV inside the conduction band).", "At a charge of +2, with one unpaired electron, its 2 nearest Mg (at first 2.95 to 3.04 Å away) move about 0.35 Å outwards, and its 6 nearest Sr (at first 3.35 to 3.46 Å away) move about 0.05 Å outwards. At a charge of +1, its 2 nearest Mg (at first 2.95 to 3.04 Å away) move about 0.05 Å inwards, and its 6 nearest Sr (at first 3.35 to 3.46 Å away) move about 0.05 Å outwards. At a charge of 0, with one unpaired electron and 38% of the atoms' spin on two Mg and one Bi, its 2 nearest Mg (at first 2.95 to 3.04 Å away) move about 0.05 Å inwards, and its 6 nearest Sr (at first 3.35 to 3.46 Å away) move by up to 0.1 Å outwards and 0.1 Å inwards.", "At a charge of +2 the defect can capture an electron from the conduction-band bottom, which frees 0.86 eV. The atoms then move, by 3.4 amu^½ Å in mass-weighted distance, and give 0.26 eV to phonons, so the emission peaks at 0.60 eV. Of that relaxation, 0.08 eV is the correction for the cell's size, mostly for the ions' polarisation beyond it. The motion and its forces are only those within the cell. By the forces that set off that motion, the phonons' mean energy is 16 meV, and so the Huang–Rhys factor is 16. That makes the band 0.15 eV wide at half its height in the cold, and 0.28 eV at 300 K. The two states' parabolas cross 0.34 eV up, which is the classical barrier to capture without light. Any error in HSE06's gap passes into these energies. Stiff modes rule the phonons' mean energy, so the Huang–Rhys factor is a lower bound. In our tests in GaN, this method's emission peaks were 0.15 to 0.9 eV too low."]}, "run_times": {"this_property": ["Our DFT code, r²SCAN single point, 2 runs (10 atoms): 14 s (36 k-points) and 28 s (144 k-points) on 4 vCPUs (AMD EPYC).", "Our DFT code, r²SCAN single point with band energies, 2 runs (10 atoms, 36 k-points): 17 s (bands at 17 k-points) and 34 s (bands at 62 k-points) on 4 vCPUs (AMD EPYC).", "Our DFT code, HSE06 single point with band energies (10 atoms, 48 k-points, bands at 1 k-point): 2.0 min on 16 vCPUs (AMD EPYC).", "Our DFT code, r²SCAN single point with band energies (10 atoms, 48 k-points, bands at 4 k-points): 8 s on 4 vCPUs (AMD EPYC).", "Our DFT code, r²SCAN DFPT Γ-point phonons, permittivity and Born charges with their ground state (10 atoms, 80 k-points, 270-point k-mesh for the density and further k-points of its own for the field's response): 1.7 min on 16 vCPUs (AMD EPYC).", "pydefect, finite-size charge corrections, 14 runs: 2 to 3 s each on 4 vCPUs, summing to 39 s.", "Its runs, timed or not, include those on the perfect crystal, and any on an element, but not those behind its hull of competing phases."]}}